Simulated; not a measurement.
{"formula": "MnNi3", "space_group": "Pm-3m", "property": "surface energy and work function", "of": {"face": "(1 1 0)", "terminations": ["MnNi, with 2 Ni at 1.25 Å beneath it as cut", "2 Ni, with MnNi at 1.25 Å beneath it as cut"]}, "method": {"name": "r²SCAN on a slab", "program": "dft", "known_error": "In our r²SCAN tests on four faces of Fe and Ni, work functions were 0.25 to 1.0 eV too low, and Fe's mean surface energy matched measurement; other magnets' are untested."}, "notes": ["The slab was started in the crystal's magnetic order, and no other was tried at the face.", "The surface stress is rough: in our test on one face of a metal, it went from 0.8 to 1.9 N/m with the mesh and the thickness.", "The moments are sizes, for each element's outermost atoms, however deep those lie. Each is within a sphere whose radius is about 0.4 of its atom's shortest bond, so a change in that bond at the face changes the value by that alone.", "The cut breaks 33.7 Mn–Ni (2.51 Å) and 33.7 Ni–Ni (2.51 Å) bonds per nm², for the two new faces together.", "The slab's two sides differ, so its energy and stress are their means, and any pair of numbers is in the order of the terminations.", "The slab is bare and stoichiometric. A learned potential (PET-OMat) chose its cut and starting positions, from which r²SCAN relaxed it, with its middle held. A reconstruction may have been missed, and no other thickness was tried.", "The remaining notes are on the crystal's structure and ground state.", "r²SCAN can give a metal moments that are too large, or that the real one lacks, and can choose the wrong order."], "values": {"mean_surface_energy_J_per_m2": 2.45, "work_function_eV": [4.06, 4.32], "mean_tensile_surface_stress_averaged_over_directions_N_per_m": 1.5, "outer_atoms_move_out_from_slab_middle_A": [{"Mn": 0.02, "Ni": -0.13}, {"Ni": -0.1}], "moment_within_spheres_of_topmost_atoms_μB": [{"Mn": 3.92, "Ni": 0.87}, {"Mn": 3.56, "Ni": 0.89}], "their_moment_within_spheres_in_the_crystal_μB": [{"Mn": 3.54, "Ni": 0.74}, {"Mn": 3.54, "Ni": 0.74}]}, "structure": {"cell": {"a": 3.549}, "sites": [["Mn", "1a", 0, 0, 0], ["Ni", "3c", 0, 0.5, 0.5]], "relaxed_in": "r²SCAN", "starting_structure": "a measured one from the Crystallography Open Database", "slab": {"atoms": 20, "thickness_A": 12.5, "surface_cell": {"a": 3.55, "b": 5.02, "gamma": 90.0}}}, "ground_state": {"method": "r²SCAN", "program": "dft", "energy_above_hull_meV_per_atom": 0, "magnetic_order": "ferromagnetic"}, "notes_on_the_results": {"notes": ["Another cut of this face gives 2.47 J/m²."]}, "run_times": {"this_property": ["The learned potential PET-OMat, first guess at the structure, which DFT may not use (4 atoms): 7 s on 4 vCPUs (Intel Xeon).", "The learned potential PET-OMat, screening and relaxations of candidate slabs, 3 runs (at most 96 atoms): from 22 s (1 face) to 67 s (8 faces) on 16 vCPUs, summing to 1.9 min.", "r²SCAN relaxation in a fixed cell, 4 runs (spin-polarised, cell with vacuum, 4 steps): from 1.7 min (20 atoms, 64 k-points) to 27 min (40 atoms, 48 k-points) on 16 vCPUs, summing to 39 min.", "r²SCAN single point, 5 runs (spin-polarised): from 53 s (20 atoms, 121 k-points, cell with vacuum) to 6.7 min (20 atoms, 176 k-points, cell with vacuum) on 16 vCPUs (AMD EPYC), summing to 18 min.", "r²SCAN single point, 3 runs (4 atoms, spin-polarised): from 99 s (4,864 k-points) to 3.8 min (3,872 k-points) on 4 vCPUs, summing to 7.7 min.", "Together these used 16 vCPU-hours.", "These runs were for 4 cuts of its faces together."]}}